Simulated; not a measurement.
{"formula": "SrCaSe2", "space_group": "P6_3/mmc", "property": "relaxed structure and formation energy", "method": {"name": "r²SCAN+rVV10", "program": "dft"}, "notes": ["A learned potential took the relaxation's first steps, and DFT finished it. No distortion of lower symmetry was looked for, except any that an order of spins or orbitals brings, so the crystal may be unstable against one.", "The hull is built from a list of measured and predicted phases of these elements, in the same method. Most of those were relaxed by a learned potential and then loosely by DFT, which in a few left the potential's cell as it was.", "The formation energy is relative to fcc Sr (ferromagnetic in r²SCAN+rVV10, unlike the real metal; the moments lower that metal by about 8 meV per Sr atom), fcc Ca and trigonal Se.", "The gap in r²SCAN+rVV10 is typically 20 to 30% too narrow, by our tests."], "caution": "Some of these results are doubtful; see the notes after them.", "structure": {"cell": {"a": 4.241, "c": 14.414}, "sites": [["Sr", "2c", "1/3", "2/3", 0.25], ["Ca", "2a", 0, 0, 0], ["Se", "4f", "1/3", "2/3", 0.6166]], "relaxed_in": "r²SCAN+rVV10", "before_relaxation": {"source": "a calculated one from the Alexandria database", "space_group": "P6_3/mmc", "cell": {"a": 4.285, "c": 14.526}, "sites": [["Sr", "2c", "1/3", "2/3", 0.25], ["Ca", "2a", 0, 0, 0], ["Se", "4f", "1/3", "2/3", 0.6167]]}}, "values": {"formation_energy_eV_per_atom": -2.3, "energy_above_hull_meV_per_atom": 62, "cohesive_energy_eV_per_atom": 4.69, "band_gap_eV": 2.27, "gap_is_direct": false, "least_direct_gap_eV": 2.98, "density_g_per_cm3": 4.23, "volume_Å3_per_atom": 28.06, "magnetic_order": "none", "dimensions_of_bonding": 3, "is_polar": false, "nearest_neighbours_Å": {"Ca–Se": 2.97, "Sr–Se": 3.11}, "neighbours": {"Sr": "6 Se at 3.11 Å [SrSe₆ trigonal prism]", "Ca": "6 Se at 2.97 Å [CaSe₆ octahedron]", "Se": "3 Ca at 2.97 Å and 3 Sr at 3.11 Å"}, "lowest_mixture_of_other_formulas": [{"formula": "CaSe", "space_group": "Fm-3m", "share_of_atoms": 0.5, "formation_energy_eV_per_atom": -2.337, "structure_is_from": "the Materials Project"}, {"formula": "SrSe", "space_group": "Fm-3m", "share_of_atoms": 0.5, "formation_energy_eV_per_atom": -2.388, "structure_is_from": "the Materials Project"}], "energy_above_that_mixture_meV_per_atom": 62}, "notes_on_the_results": {"notes": ["Through its 6 Se, Sr shares edges with 6 Sr and 6 Ca, and corners with 6 Ca. Through its 6 Se, Ca shares edges with 6 Sr and 6 Ca, and corners with 6 Sr.", "Another structure of this formula, one from Alexandria in space group R-3m, lies 52 meV per atom below the crystal. That structure has a formation energy of −2.352 eV per atom and 28.2 Å³ per atom, and is listed with 4 atoms in its primitive cell. On its own mesh of k-points, that structure's gap is 2.5 eV in r²SCAN+rVV10.", "No moments survive from a start with parallel spins.", "The band gap is indirect, from Γ to M. The least direct gap lies at a point near k = (0.4, 0, 0). Here k is in the reciprocal axes of the conventional cell."], "on_the_method": {"known_error": "On compounds with a large volume per atom in our tests, it missed measured formation enthalpies by 0.06 eV per atom and volumes by 1.7% on average. Its competing phases and elements may have used any of our builds. Put on one zero, their energies agreed within 0.13 meV per atom in nine of ten, but about one magnetic run in fifty ended in another state."}}, "run_times": {"relaxation_and_ground_state": ["The learned potential PET-MAD, first guess at the structure, which DFT may not use (8 atoms): 13 s on 4 vCPUs (Intel Xeon).", "r²SCAN+rVV10 single point, 2 runs (8 atoms): 8 s (243 k-points) and 20 s (54 k-points, spin-polarised) on 4 vCPUs (Intel Xeon).", "r²SCAN+rVV10 relaxation (8 atoms, 54 k-points, 5 steps): 14 s on 4 vCPUs (Intel Xeon).", "r²SCAN+rVV10 single point with band energies, 2 runs (8 atoms, 54 k-points): 12 s (bands at 18 k-points) and 17 s (bands at 47 k-points) on 4 vCPUs (Intel Xeon).", "Together these used 5.6 vCPU-minutes."]}}